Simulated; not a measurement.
{"formula": "ScRuCuGa", "space_group": "F-43m", "property": "Mössbauer parameters", "of": {"nucleus": "99Ru"}, "method": {"name": "r²SCAN", "program": "dft", "known_error": "In our tests its isomer shifts missed 11 measured ones by 0.06 mm/s on average, of a range of 1.9."}, "notes": ["The parameters are for atoms at rest. Velocities are for the γ ray of 89.4 keV.", "The isomer shift is against Ru metal, from the density at the nucleus by a straight line that is fitted to the measured shifts of 11 sites. Four of those are complex ions, which we calculated in salts of our own choice."], "values": {"sites": {"Ru": {"isomer_shift_mm_per_s": -0.28, "quadrupole_coupling_mm_per_s": 0}}}, "structure": {"cell": {"a": 6.172}, "sites": [["Sc", "4a", 0, 0, 0], ["Ru", "4c", 0.25, 0.25, 0.25], ["Cu", "4d", 0.75, 0.75, 0.75], ["Ga", "4b", 0.5, 0.5, 0.5]], "relaxed_in": "r²SCAN", "starting_structure": "a calculated one from the Open Quantum Materials Database"}, "ground_state": {"method": "r²SCAN", "program": "dft", "energy_above_hull_meV_per_atom": 109, "magnetic_order": "none"}, "notes_on_the_results": {"notes": ["By Löwdin's projections, Ru's d orbitals hold 7.65 electrons. These counts move charge from anions to cations, so they compare only between sites with like neighbours, and to about 0.03 electron."]}, "run_times": {"this_property": ["r²SCAN single point with electric field gradients, 2 runs (4 atoms): 32 s (19×19×19 k-mesh) and 68 s (26×26×26 k-mesh) on 4 vCPUs (Intel Xeon).", "r²SCAN single point (4 atoms, 15×15×15 k-mesh): 19 s on 4 vCPUs (Intel Xeon).", "Together these used 7.9 vCPU-minutes."]}}